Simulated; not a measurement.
{"formula": "K2Ca2SbP", "space_group": "P4mm", "property": "spin–orbit splittings at the band edges", "method": {"name": "r²SCAN with spin–orbit coupling", "program": "dft", "known_error": "In our tests on 11 semiconductors with no atom heavier than tellurium, r²SCAN's split-off energies were typically 5% under the measured ones (in Carrier and Wei, arXiv:cond-mat/0403409), while its gaps are usually too narrow, and its spin splittings have had only one test against measurement (Sakano et al., arXiv:1205.3005)."}, "notes": ["The bands, and so the gap, were made self-consistent with spin–orbit coupling, with no atom moved.", "The remaining notes are on the crystal's structure and ground state.", "The gap in r²SCAN+rVV10 is typically 20 to 30% too narrow, by our tests.", "With spin–orbit coupling a gap in r²SCAN+rVV10 is usually too narrow, so it needn't be nearer the real one than the gap without."], "values": {"r²SCAN_gap_without_the_coupling_eV": 1.98, "r²SCAN_gap_with_the_coupling_eV": 1.86, "valence_top_at": "Z", "conduction_bottom_at": "M", "valence_spin_splitting_meV": 0, "valence_spin_splitting_coefficient_α_eV_Å": "under 0.05", "conduction_spin_splitting_meV": 0, "conduction_spin_splitting_coefficient_α_eV_Å": "under 0.05"}, "structure": {"cell": {"a": 5.129, "c": 7.873}, "sites": [["K", "1a", 0, 0, 0], ["K", "1b", 0.5, 0.5, 0.2555], ["Ca", "2c", 0.5, 0, 0.6507], ["Sb", "1a", 0, 0, 0.4274], ["P", "1b", 0.5, 0.5, 0.8222]], "relaxed_in": "r²SCAN+rVV10", "starting_structure": "a calculated one from the Open Quantum Materials Database"}, "ground_state": {"method": "r²SCAN+rVV10", "program": "dft", "energy_above_hull_meV_per_atom": 31, "magnetic_order": "none"}, "notes_on_the_results": {"notes": ["Without the coupling, neither edge is a threefold level that lies clear of the other bands, so no split-off energy is given.", "Spins at the valence edge: the band's two branches lie within 1 meV of each other. Near Z they have no splitting that is linear in k, or one with a coefficient under 0.05 eV Å. The fit gives about 0.010, which is too small to be resolved here.", "Spins at the conduction edge: the band's two branches lie within 1 meV of each other. Near M they have no splitting that is linear in k, or one with a coefficient under 0.05 eV Å. The fit gives about 0.009, which is too small to be resolved here."]}, "run_times": {"this_property": ["r²SCAN single point, 2 runs (6 atoms): 7 s (75 k-points) and 12 s (192 k-points) on 4 vCPUs (Intel Xeon).", "r²SCAN single point with band energies, 2 runs (6 atoms, 75 k-points): 5 s (bands at 10 k-points) and 9 s (bands at 39 k-points) on 4 vCPUs (Intel Xeon).", "r²SCAN+SOC single point with band energies (6 atoms, 75 k-points, with a search for the band edges over many further k-points): 25 s on 16 vCPUs (Intel Xeon).", "Together these used 8.9 vCPU-minutes."]}}